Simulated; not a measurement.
{"title": "Selective deposition: a molecule's loss from a full layer of SiMe₂(nOct)(NMe₂) [(dimethylamino)dimethyl(octyl)silane] on methylated amorphous SiO₂ (a model of SiOCH), with 2.8 Si–CH₃ and 1.4 OH per nm², by heat", "notation": "A star marks what is bound to the surface. Where an atom or a bond is called the face's, it may be the layer's.", "scope": "Only a few sorts of loss were searched, and “the by-product” is whatever leaves the layer. The molecule's going back as it came isn't among them. A step that takes a proton of the face's was tried only for a molecule with one nearby. No other isomer of what leaves was searched.", "series": [{"series": "Selective deposition: a molecule's loss from a layer of SiMe₂(nOct)(NMe₂) [(dimethylamino)dimethyl(octyl)silane] on each surface, by heat", "what_changes": "the surface"}, {"series": "Selective deposition: a molecule's loss from a layer of each inhibitor on methylated amorphous SiO₂ (a model of SiOCH), with 2.8 Si–CH₃ and 1.4 OH per nm², by heat", "what_changes": "the inhibitor"}], "method": {"slab": "The slab was cut from a glass that the learned potential PET-MAD-S 1.6 quenched from the melt, and that r²SCAN+rVV10 relaxed to zero stress. Its lower part is held, and the cut bonds there are capped with H or OH. That potential chose which silanols to condense, and CH₃ then took the place of four of the six OH that were left. One OH lies in the open, and the other is sheltered, on a Si that also bears a CH₃. r²SCAN+rVV10 relaxed that, and found none of a learned potential's annealed forms lower. It carries a layer of SiC₁₀H₂₃ from SiMe₂(nOct)(NMe₂), held by Si–O bonds, in place of some of the face's H (SiMe₂(nOct)(NMe₂) + H* → SiC₁₀H₂₃* + C₂H₇N), with 1 in the cell, or 0.7 per nm². Learned potentials proposed that packing, and it's full by our own criterion. For each sort of loss up to three molecules were tried, from the half that the potential finds better held (or the nearest pairs, for a disulfide), and the easiest is given. A weaker one may go sooner, and the last ones later. For this record DFT relaxed all but the 34 held atoms of the slab's 142 (Si₃₀C₁₄H₄₂O₅₆), in a periodic cell of 12.05 by 12.04 Å at 91° (1.45 nm²) that is 30 Å high.", "dft": "Plane-wave PAW DFT, with a cutoff of 540 eV (around which the plane waves fade out), the Γ point alone, Gaussian smearing of 0.01 eV and a dipole correction. Each gas is one molecule in a box, at the same cutoff. Structures were converged on r²SCAN+rVV10's own forces, to 0.03 eV/Å unless a doubt says otherwise, by our optimiser, in which a learned potential only chooses the next point. Each energy is then a single point with a search for lower electronic states, magnetic ones included. The values in HSE06-D3(BJ), optB88-vdW, rev-vdW-DF2 and ωB97M-V are such single points on r²SCAN+rVV10's structures, and not those methods' own minima or saddles.", "search_for_reactions": "The sorts of reaction were chosen by rule, from the molecule's groups and the face's sites. Each was searched with the potential PET-MAD (PET-MAD-S 1.6, learned from r²SCAN without spin), with D3(BJ) added, from many conformers at a few sites of each kind, by climbing from half-made bonds and by driving them. DFT followed the likeliest paths of the likeliest sorts, going by their tops and by how firmly their products are held. A product is its own path's, and a lower one may lie at another site. No barrier was searched for between the layer and a path's own start. A lower path, or another reaction altogether, may exist.", "warnings": "The optimiser's points go through the program's interface for dynamics, which can warn of a trajectory's energy whenever the search jumps to an unrelated structure. A real change of electronic state at a given structure shows against its single point, and is then listed as a doubt.", "states": "All of these are r²SCAN+rVV10's, unless a key names another method. An atom's number is its place in the cell, and a bonded neighbour is any atom within about 1.3 times the sum of the covalent radii, which at a saddle can be a mere contact. Energies count from the surface before the step, with any arriving gas far away. An imaginary wavenumber is from DFT's curvature along a direction that the optimiser's model gave, so its size is a lower limit. A slab's gap and edges are those of the whole thin slab at its k-points, surface states and underside included, so they aren't the material's own. Where a molecule has no bound empty level, its LUMO is a state of its box. The dipole is the whole cell's, and is positive where its positive end is on top. Positions are those of the molecule and the atoms that hold it, with the vacuum along +z."}, "known_errors": ["This method's transition states missed our check against measurements: r²SCAN+rVV10 put 18 of 19, mostly of small molecules on silicon and metals, lower against the gas than experiments do, and was off by 0.38 eV on average (76% of their mean size, or 3.7 decades in a rate at 250 °C), and rev-vdW-DF2 by 0.30 eV (59%). A second check judged r²SCAN+rVV10's mean errors by pass marks that we fixed beforehand. Its measurements are mostly of small molecules, and its desorptions mostly of weakly bound ones, near 200 K. The 55 free-energy barriers to desorption from metals were 22% off, mostly too high, which passes, but is no better than guessing one value for all (rev-vdW-DF2 was 30% off, mostly too low, and misses). Without Au and Ag r²SCAN+rVV10's error is 32%, which would miss. The 31 on bare oxides and graphite were 18% off, which passes (rev-vdW-DF2 was 29% off, and misses). The 20 prefactors of desorption were 1.5 decades off, mostly too high, which only just passes, but is no better than guessing one value for all. The 16 free-energy barriers to a first reaction on metals were 26% off, mostly too low, which misses (rev-vdW-DF2 was 26% off, mostly too low, and misses). The 14 free-energy barriers to a layer's decomposition on metals were 51% off, mostly too high, which misses, and is no better than guessing one value for all (rev-vdW-DF2 was 50% off, and misses). The worst was four times too high, in a perfect layer that left its fragments no free site, and 3 more layers gave no value. The 10 chances that a precursor reacts at a collision were 4.2 decades off, too high in 8, which misses, and is no better than guessing one value for all (rev-vdW-DF2 was 4.0 decades off, too high in 8, and misses). About half of those references are our estimates from the dose that saturates a face, whereas the calculation is for its best site. The 12 chances that H₂ or CH₄ reacts at a collision with a metal were 1.6 decades off, too high in 12, which passes (rev-vdW-DF2 was 1.0 decades off, too high in 10, and passes). The 43 full layers' densities were 27% off, which misses. On metals the outcome was right for 42 of 43 molecules that react on heating, and 18 of 27 that leave whole, which misses. Another 5 of its slowest cases hadn't ended. No rate was checked for a precursor of Mo, Ru or Hf, on a native oxide, or for any precursor on a layer.", "Outside the rates, energies are electronic ones, extrapolated to no smearing, with no zero-point, thermal or entropy terms and no spin–orbit coupling. They hold for this slab and coverage, and the slab's size wasn't varied for this case.", "The layer is one small, perfect patch, and its neighbours' rearranging adds noise to every energy. A molecule beside a gap, a step or an earlier loss may go much sooner. One that has made further bonds to the face or to its neighbours, which this layer leaves out, may go much later.", "These are calculated steps on ideal slabs, and no forecast of whether or where a film grows, even where the methods agree. A rule that we built on such steps called 22 of 50 published cases of selective deposition rightly (44%), where always saying “no selectivity” gets 25.", "The SiOCH slab may not be in its lowest form. "], "doubts": ["This is one patch of 1.5 nm² of one glass, whose sites differ from each other and from other patches'. It has strained small rings, and hollows about 5 Å deep. Its methyls are all on top, where a real low-k film also has them inside, and often pores."], "reactions": [{"sort": "leaving with a proton of the face's", "equation": "C₁₀H₂₃OSi* + H* → C₁₀H₂₄OSi", "reacting_bonds": {"where_the_path's_search_began": "with the proton of an OH bonded to one Si, for the first molecule that was tried", "bonds_to_form": ["H108–O106", "O107–Si71"], "bonds_to_break": ["O107–H108", "O106–Si71"]}, "outcome": "One saddle was found on the path. After that the atoms had to be dragged into the product's bonding, and fell out of it when they were let go, so the path's end is no minimum. The path's end lies 3.08 eV above the saddle.", "doubts": ["Some of these results are doubtful; see the notes after them."], "notes": ["Where two minima follow each other on the path, the saddle between them wasn't located. They can differ in conformation or in bonding."], "states": [{"state": "the path's start", "is": "a minimum", "energy_eV": 0.08, "lengths_Å": {"H108–O106": 4.12, "O107–Si71": 3.75, "O107–H108": 0.97, "O106–Si71": 1.59}}, {"state": "intermediate 1", "is": "a minimum", "energy_eV": 0.23, "lengths_Å": {"H108–O106": 3.41, "O107–Si71": 3.66, "O107–H108": 0.96, "O106–Si71": 1.6}}, {"state": "the saddle", "is": "a saddle", "energy_eV": 2.63, "lengths_Å": {"H108–O106": 1.03, "O107–Si71": 3.07, "O107–H108": 1.83, "O106–Si71": 1.75}, "angles_deg": {"O107–H108–O106": 153, "Si71–O106–H108": 99, "H108–O107–Si71": 44, "O106–Si71–O107": 64}, "imaginary_wavenumber_per_cm": 81, "bonded_neighbours_Å": {"Si71": "O78 1.58, O65 1.58, O66 1.62, O106 1.75", "O106": "H108 1.03, Si109 1.75, Si71 1.75", "O107": "Si72 1.63, Si74 2.10", "H108": "O106 1.03"}, "bader_charges_e": {"Si71": 3.34, "O106": -1.56, "O107": -1.61, "H108": 0.67}, "gap_eV": {"r²SCAN+rVV10": 5.35, "HSE06-D3(BJ)": 6.19}, "dipole_e_Å": 0.56, "other_bonds_since_the_reactants": "Si74–O107 formed"}, {"state": "intermediate 2", "is": "a minimum", "energy_eV": 2.34, "lengths_Å": {"H108–O106": 0.98, "O107–Si71": 3.39, "O107–H108": 3.56, "O106–Si71": 1.77}, "other_bonds_since_the_reactants": "Si74–O107 formed"}, {"state": "the path's end", "is": "no minimum, but the point to which the atoms were dragged", "energy_eV": 5.71, "lengths_Å": {"H108–O106": 0.96, "O107–Si71": 2.27, "O107–H108": 3.78, "O106–Si71": 3.07}, "bonded_neighbours_Å": {"Si71": "O78 1.57, O65 1.59, O66 1.66, O107 2.27", "O106": "H108 0.96, Si109 1.68", "O107": "Si72 1.70, Si74 1.92, Si71 2.27", "H108": "O106 0.96"}, "bader_charges_e": {"Si71": 3.24, "O106": -1.44, "O107": -1.63, "H108": 0.59}, "gap_eV": {"r²SCAN+rVV10": 4.7, "HSE06-D3(BJ)": 5.61}, "dipole_e_Å": -0.03, "other_bonds_since_the_reactants": "Si74–O107 formed"}, {"state": "the leaving gas", "is": "a molecule of SiC₁₀H₂₄O", "lengths_Å": {"H108–O106": 0.96}, "bonded_neighbours_Å": {"O106": "H108 0.96, Si109 1.66", "H108": "O106 0.96"}, "bader_charges_e": {"O106": -1.42, "H108": 0.58}, "homo_lumo_gap_eV": {"r²SCAN+rVV10": 6.48, "HSE06-D3(BJ)": 6.83}}], "notes_on_the_results": {"doubts": ["In the saddle the molecule comes within 2.8 Å of its periodic image, so the values are those of a crowded layer.", "The surface after the step isn't the equation's product, since O107–Si71 parted again as it relaxed."]}}], "rates": {"about": "Rates are by transition-state theory, from each named method's energies on r²SCAN+rVV10's structures, with a value for each temperature. The spread is the range of the methods' logarithms. rev-vdW-DF2 and optB88-vdW are close kin, so their agreement shows little. Gases are ideal, with their translation, rigid rotation, symmetry number and spin. Every site is taken to cover 0.2 nm², to match the calculated one, to ignore its neighbours and to trap each molecule that strikes it while it's empty. Desorption follows from that by detailed balance. “At once” marks a constant over kT/h, about 10¹³ s⁻¹, where this theory fails and no spread is given. A reaction's rate is how fast an unreacted site is converted for good, if that were its only reaction. A layer's group that leaves as a molecule counts as lost only once it's in the gas. Tunnelling, other conformers and a weakly bound molecule's free gliding are left out, so the spread isn't the whole error. These are single steps on an ideal face, and not rates of growth.", "celsius": [150, 250, 350, 450], "reactions": [{"equation": "C₁₀H₂₃OSi* + H* → C₁₀H₂₄OSi", "note": "No path was found, so it has no rate."}]}, "run_times": ["r²SCAN+rVV10 relaxation, with the learned potential PET-MAD choosing the steps, 2 runs (106 to 142 atoms): 117 to 130 s each on 16 vCPUs (Intel Xeon).", "r²SCAN+rVV10 single point, with a search for lower electronic states, 7 runs (106 to 142 atoms): 62 to 178 s each on 16 vCPUs (AMD EPYC, Intel Xeon).", "search for the step's paths with the learned potential PET-MAD and D3(BJ) (142 atoms): 4,860 s on 32 vCPUs (AMD EPYC).", "r²SCAN+rVV10 search for saddles and their ends in the DFT code, with the learned potential PET-MAD choosing the steps (142 atoms): 6,665 s on 16 vCPUs (Intel Xeon).", "r²SCAN+rVV10 relaxation of a molecule in the DFT code, with the learned potential PET-MAD choosing the steps (36 atoms): 69 s on 16 vCPUs (Intel Xeon).", "r²SCAN+rVV10 single point of a molecule in the DFT code, with a search for lower electronic states (36 atoms): 150 s on 16 vCPUs (Intel Xeon).", "rev-vdW-DF2 single point, with a search for lower electronic states, 2 runs (142 atoms): 38 to 92 s each on 16 vCPUs (AMD EPYC, Intel Xeon).", "optB88-vdW single point, with a search for lower electronic states, 2 runs (142 atoms): 45 to 65 s each on 16 vCPUs (AMD EPYC, Intel Xeon).", "HSE06-D3(BJ) single point, with a search for lower electronic states, 2 runs (142 atoms): 180 to 325 s each on 16 vCPUs (AMD EPYC, Intel Xeon).", "ωB97M-V single point, with a search for lower electronic states, 2 runs (142 atoms): 743 to 2,059 s each on 16 vCPUs (AMD EPYC, Intel Xeon).", "search for the lowest product with the learned potential PET-MAD and D3(BJ) (142 atoms): 245 s on 32 vCPUs (AMD EPYC).", "rev-vdW-DF2 single point of a molecule in the DFT code, with a search for lower electronic states (36 atoms): 52 s on 16 vCPUs (AMD EPYC).", "optB88-vdW single point of a molecule in the DFT code, with a search for lower electronic states (36 atoms): 28 s on 16 vCPUs (AMD EPYC).", "HSE06-D3(BJ) single point of a molecule in the DFT code, with a search for lower electronic states (36 atoms): 51 s on 16 vCPUs (AMD EPYC).", "ωB97M-V single point of a molecule in the DFT code, with a search for lower electronic states (36 atoms): 97 s on 16 vCPUs (AMD EPYC).", "rev-vdW-DF2 single points on 2 structures in the DFT code, with a search for lower electronic states (142 atoms): 86 s on 16 vCPUs (AMD EPYC).", "optB88-vdW single points on 2 structures in the DFT code, with a search for lower electronic states (142 atoms): 82 s on 16 vCPUs (AMD EPYC).", "HSE06-D3(BJ) single points on 2 structures in the DFT code, with a search for lower electronic states (142 atoms): 473 s on 16 vCPUs (Intel Xeon).", "ωB97M-V single points on 2 structures in the DFT code, with a search for lower electronic states (142 atoms): 2,806 s on 16 vCPUs (Intel Xeon)."]}